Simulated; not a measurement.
{"formula": "CsKLiBr3", "space_group": "Cmcm", "property": "orbital make-up of the electronic states", "method": {"name": "r²SCAN+rVV10, with Löwdin's projections of the states", "program": "our DFT code", "known_error": "In our tests on 61 crystals, our DFT code and VASP agreed within 0.05 eV on a centre and 1 point on a share nine times in ten, but another choice of orbitals often changes a share by 10 to 60% of itself, and typically moves a centre by 0.1 eV, or by 0.3 for an early metal's d and 0.7 for a metal's p."}, "notes": ["Our DFT code projects the states on free atoms' orbitals, made orthogonal by Löwdin's method, and our own script averages over energy, so counts and shares are approximate.", "A shell's centre is the mean energy of the middle 80% of its filled states, over all its element's atoms, and its marks are the means around their 10% and 90% points. Its count includes its share of the bonds, so a formally empty shell has one too.", "Energies are from the valence-band top, and states are counted down to −17 eV. A shell may have gaps between its marks, so its centre is a mean and needn't be a level. Weight in a distant band can pull a mark far out, and the centre too.", "The shares of the highest filled and the lowest empty state are means over any states that are degenerate with them. Those within 0.3 eV can differ, since a flatter band nearby can outweigh that state.", "The empty d shell of Cs isn't projected on, so the other atoms' shares take in part of that weight.", "These states are calculated without spin–orbit coupling, which would split Br 4p and Cs 5p.", "The remaining notes are on the crystal's structure and ground state.", "The gap of a halide in r²SCAN+rVV10 is typically 25 to 35% too narrow, by our tests."], "caution": "Some of these results are doubtful; see the notes after them.", "values": {"filled_shells": {"Cs 5p": {"electrons_per_atom": 6.0, "centre_eV": -6.43, "lower_mark_eV": -6.6, "upper_mark_eV": -6.3}, "K 3p": {"electrons_per_atom": 6.0, "centre_eV": -11.37, "lower_mark_eV": -11.6, "upper_mark_eV": -11.3}, "Br 4p": {"electrons_per_atom": 5.8, "centre_eV": -0.71, "lower_mark_eV": -1.5, "upper_mark_eV": -0.2}}, "shares_within_0.3_eV_of_the_valence_band_top_percent": {"Br 4p": 98, "the rest": 2}, "shares_within_0.3_eV_of_the_conduction_band_bottom_percent": {"Br 4p": 2, "the rest": 98}, "shares_of_the_highest_filled_state_percent": {"Br 4p": 99, "the rest": 1}, "shares_of_the_lowest_empty_state_percent": {"the rest": 100}}, "structure": {"cell": {"a": 4.554, "b": 15.127, "c": 12.204}, "sites": [["Cs", "4c", 0, 0.2634, 0.25], ["K", "4a", 0, 0, 0], ["Li", "4c", 0, 0.5448, 0.25], ["Br", "4c", 0, 0.9526, 0.25], ["Br", "8f", 0, 0.3636, 0.5802]], "relaxed_in": "r²SCAN+rVV10", "starting_structure": "a calculated one from the Alexandria database"}, "ground_state": {"method": "r²SCAN+rVV10", "program": "our DFT code", "energy_above_hull_meV_per_atom": 28, "magnetic_order": "none"}, "notes_on_the_results": {"notes": ["The highest energy at which Cs 5p holds most of the states is −6.26 eV, and the next band begins 4.40 eV above that. The highest energy at which K 3p holds most of the states is −11.21 eV, and the next band begins 4.55 eV above that.", "The rest of the states lies in shells that aren't named, such as most elements' outer s, or in no orbital, as between the atoms. At the conduction-band bottom it is so large that the named shells are a poor description. Most metals' empty p shells aren't projected on, so their neighbours' counts and shares take in part of that weight."]}, "run_times": {"this_property": ["Our DFT code, r²SCAN+rVV10 single point with density of states (12 atoms, 108 k-points, 845-point k-mesh for the density of states): 39 s on 16 vCPUs (Intel Xeon)."]}}